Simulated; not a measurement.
{"formula": "ZnRuSbO6", "space_group": "P4_2nm", "property": "electric field gradients and quadrupole couplings", "method": {"name": "r²SCAN", "program": "dft", "known_error": "In our tests on 74 crystals, none a known magnet or with a U, 83 quadrupole couplings lay typically 10% from the measured ones, but small ones can be far off, and in four salts with nearly degenerate d orbitals Fe's Mössbauer splittings were mostly 1.6 to 3 times too large."}, "notes": ["The gradients are for atoms at rest. Vzz is the tensor's principal value of largest size. A coupling is the size of eQVzz/h, for the isotope's tabulated quadrupole moment Q (Stone, IAEA, INDC(NDS)-0833, 2021). A site's number counts its element's sites in the structure's order.", "Spin–orbit coupling is left out, which can move the gradients at and beside Sb. In our tests it moved some heavy elements' by next to nothing, and Bi's in Bi₂Se₃ by over half.", "The gradients are those of the magnetic state, whose order, uneven filling of the orbitals or slight distortion can give a site a gradient or an asymmetry that the structure's symmetry forbids. Where it makes a site's atoms differ, the largest is given. An NQR line leaves out the hyperfine field of that order, which would split it.", "The remaining notes are on the crystal's structure and ground state.", "The magnetic orders were compared without spin–orbit coupling, which is strong on Ru, and can change which is lowest.", "r²SCAN can choose the wrong magnetic order, or give one to a crystal that really has none."], "caution": "Some of these results are doubtful; see the notes after them.", "structure": {"cell": {"a": 4.646, "c": 9.203}, "sites": [["Zn", "2a", 0, 0, 0], ["Ru", "2a", 0, 0, 0.3325], ["Sb", "2a", 0, 0, 0.6696], ["O", "4c", 0.1876, 0.1876, 0.4984], ["O", "4c", 0.1974, 0.1974, 0.176], ["O", "4c", 0.202, 0.202, 0.829]], "relaxed_in": "r²SCAN", "starting_structure": "a calculated one from the Alexandria database"}, "values": {"sites": {"Zn": {"Vzz_1e21_V_per_m2": 1.12, "asymmetry": 0.38, "isotope": "67Zn", "quadrupole_coupling_size_MHz": 3.29, "highest_NQR_line_MHz": 0.961}, "Ru": {"Vzz_1e21_V_per_m2": 2.4, "asymmetry": 0.35, "isotope": "101Ru", "quadrupole_coupling_size_MHz": 26.7, "highest_NQR_line_MHz": 7.84}, "Sb": {"Vzz_1e21_V_per_m2": -3.46, "asymmetry": 0.08, "Vzz_axis": "along c", "isotope": "121Sb", "quadrupole_coupling_size_MHz": 45.5, "highest_NQR_line_MHz": 13.6}, "O1": {"Vzz_1e21_V_per_m2": -9.7, "asymmetry": 0.54, "isotope": "17O", "quadrupole_coupling_size_MHz": 6.0, "highest_NQR_line_MHz": 1.71}, "O2": {"Vzz_1e21_V_per_m2": -9.72, "asymmetry": 0.9, "isotope": "17O", "quadrupole_coupling_size_MHz": 6.02, "highest_NQR_line_MHz": 1.62}, "O3": {"Vzz_1e21_V_per_m2": -10.4, "asymmetry": 0.95, "isotope": "17O", "quadrupole_coupling_size_MHz": 6.42, "highest_NQR_line_MHz": 1.71}}}, "ground_state": {"method": "r²SCAN", "program": "dft", "energy_above_hull_meV_per_atom": 37, "magnetic_order": "antiferromagnetic"}, "notes_on_the_results": {"notes": ["By Löwdin's projections, Sb's p orbital along the axis of Vzz holds 0.58 electrons, and the two across it 0.58 each on average. These counts move charge from anions to cations, so they compare only between sites with like neighbours, and to about 0.03 electron. In our tests an imbalance of under 0.2 electron followed the gradient poorly.", "Where the asymmetry is near 1, Vzz's sign and axis say little.", "The remaining notes are on the crystal's structure and ground state.", "Without a U, the gap in r²SCAN of a compound with moments on an open d shell can be several times too narrow."]}, "run_times": {"this_property": ["r²SCAN single point with electric field gradients (36 atoms, 256 k-points, spin-polarised): 1.9 min on 16 vCPUs (AMD EPYC).", "r²SCAN single point (36 atoms, 256 k-points, spin-polarised): 2.5 min on 16 vCPUs (AMD EPYC).", "Together these used 70 vCPU-minutes."]}}